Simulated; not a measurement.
{"formula": "Ca2Mg(PO4)2·2H2O", "space_group": "P-1", "property": "point defect", "of": {"defect": "La on Ca's site"}, "method": {"name": "DD-RSH-CAM supercell at one k-point, with the atoms held where r²SCAN left them after a search in PBEsol, and corrected for its size", "program": "VASP 6.6.1, with our DFT code for the band gap and the permittivities, and pydefect 0.10.1 for the correction", "known_error": "Seventeen donors' levels were 0.19 eV from measured ones on average, but the six deeper than 0.1 eV were 0.4 off and the worst 1.7."}, "notes": ["Charges from +1 to −3 were calculated, in a supercell of 95 atoms whose images lie 10.1 Å apart. There, at one mean-value k-point, away from Γ, VASP relaxed 20 defect structures with PBEsol, and then, with r²SCAN, the best at each charge that the defect held. A relaxation stops, often at its first step in the second functional, once it is predicted to gain under 4 meV more in the first or 8 meV in the second, and that gain is counted. One that runs out of steps may have up to 50 meV left. The size correction (after Kumagai and Oba) uses a static permittivity of 7.0 to 9.0 by axis.", "VASP then ran DD-RSH-CAM on six of the defect's structures and on the perfect cell, with the atoms held. Those are the states that were stable in r²SCAN or might become so, with any other spin that lay lowest in PBEsol but that neither of the two could hold, and the hybrid hasn't tested any other charge. The valence-band top is the perfect cell's highest level, moved by r²SCAN's step from its k-point to the true top, and the gap of 9.9 eV is DD-RSH-CAM's by our DFT code. DD-RSH-CAM's share of exact exchange falls from 100% at short range to 37% at long range, which is the inverse of the crystal's electronic permittivity, and is half way between at 0.3 Å.", "Where La has a partly filled d or f shell, its levels are less sure, since its structures and spins come from semilocal functionals, and a hybrid too can misplace such a shell.", "This La has its usual valence at a charge of +1, so at −1 and −3 the last electrons may be trapped on the host's atoms beside it. Only the nearest neighbours are listed, so longer bonds may be left out.", "In our tests on nine oxides of Zn, Cd or main-group metals, DD-RSH-CAM's gap was always wider than the measured one, by 0.7 eV on average. So this gap may be too wide, and levels may lie nearer one edge or both than is given.", "The remaining notes are on the crystal's structure and ground state.", "The gap in r²SCAN is typically 20 to 30% too narrow, by our tests."], "caution": "Some of these results are doubtful; see the notes after them.", "structure": {"cell": {"a": 5.438, "b": 5.718, "c": 6.779, "alpha": 107.44, "beta": 97.22, "gamma": 108.65}, "sites": [["Ca", "2i", 0.3479, 0.6987, 0.2391], ["Mg", "1a", 0, 0, 0], ["H", "2i", 0.0803, 0.1698, 0.6831], ["H", "2i", 0.1457, 0.1231, 0.3974], ["P", "2i", 0.3359, 0.6658, 0.7559], ["O", "2i", 0.0686, 0.9497, 0.2779], ["O", "2i", 0.1063, 0.666, 0.8719], ["O", "2i", 0.2799, 0.3769, 0.6144], ["O", "2i", 0.3655, 0.8425, 0.6244], ["O", "2i", 0.4038, 0.2543, 0.0713]], "relaxed_in": "r²SCAN", "starting_structure": "a measured one from the Crystallography Open Database"}, "values": {"host_band_gap_eV": 9.91, "stable_charges": null, "transition_levels": [{"charges": "+1/-1", "above_valence_band_eV": null, "below_conduction_band_eV": null}, {"charges": "-1/-3", "above_valence_band_eV": null, "below_conduction_band_eV": null}]}, "ground_state": {"method": "r²SCAN", "program": "our DFT code", "energy_above_hull_meV_per_atom": 0, "magnetic_order": "none"}, "notes_on_the_results": {"notes": ["The study in r²SCAN has these doubts. At a charge of 0 the electron settles on La, whose empty 4f levels r²SCAN puts too low, so that charge's energy and levels aren't settled. Whether a charge more negative than 0 is stable isn't known, since that turns on an energy that this method can't give. The hybrid ran only on its structures, so a level beside a charge of 0 isn't settled here either.", "As the Fermi level rises through the gap, the defect's charge seems to go from +1 to −1, then −3. (+1/−1) isn't settled, and came out 7.19 eV above the valence-band top and 2.72 eV below the conduction-band bottom. It takes more than one electron at once (negative U), and there the charge 0 lies 1.20 eV higher. (−1/−3) isn't settled, and came out 8.18 eV above the valence-band top and 1.73 eV below the conduction-band bottom. It takes more than one electron at once (negative U), and there the charge −2 lies 1.72 eV higher.", "Counting from the valence-band top, the study from r²SCAN's energies, in HSE06's gap of 7.5 eV, has (+1/0) at 4.92 eV; (0/−1) unsettled at 6.01 eV; (−1/−3) at 6.26 eV. That puts (+1/0) 2.55 eV and (−1/−3) 1.22 eV below HSE06's conduction-band bottom. That study's energy at a charge of 0 isn't plain r²SCAN's, whose self-interaction tends to spread a carrier. The trapped electron's energy is taken from its orbital, as calculated in the same structure without that carrier. Not all of that study's levels are settled.", "At a charge of +1, it has 8 O at 2.44 to 2.66 Å and 2 H at 2.83 to 2.97 Å, where Ca had 8 O at 2.36 to 2.67 Å and 2 H at 2.73 to 2.89 Å. At a charge of −1, it has 6 O at 2.24 to 2.66 Å and 1 H at 2.43 Å, where Ca had 8 O at 2.36 to 2.67 Å and 1 H at 2.73 Å (of which 2 O are now 2.93 to 2.98 Å away), and lies 0.5 Å off the site, and one H atom has moved 1.7 Å off its site. At a charge of −3, it has 8 O at 2.32 to 2.71 Å, 1 P at 2.81 Å and 1 H at 2.93 Å, where Ca had 8 O at 2.36 to 2.67 Å and 1 H at 2.73 Å, and one P atom has moved 1.4 Å off its site.", "At a charge of −3, DD-RSH-CAM leaves a force of 2.2 eV/Å, net of any in the perfect cell, on an atom, so that state might gain up to some tenths of an eV by relaxing. With self-interaction taken out, the study in r²SCAN traps an electron 2.55 eV from the conduction-band bottom, at a charge of 0. Methods can differ by half an eV or more on such a carrier, even on one structure."]}, "run_times": {"this_property": ["Our DFT code, r²SCAN DFPT permittivity and Born charges with their ground state (19 atoms, 60 k-points, further k-points of its own for the field's response): 14 s on 16 vCPUs (AMD EPYC).", "Our DFT code, RPA@r²SCAN dielectric matrix at one q-point with its ground state (19 atoms, 4 k-points, 771 empty bands, 150 eV screening cutoff): 24 s on 16 vCPUs (Intel Xeon).", "Our DFT code, DD-RSH-CAM single point (19 atoms, 36 k-points): 35 s on 16 vCPUs (Intel Xeon).", "Our DFT code, DD-RSH-CAM's screened stand-in single point with band energies (19 atoms, 36 k-points, bands at 1 k-point): 55 s on 16 vCPUs (Intel Xeon).", "Our DFT code, r²SCAN single point (19 atoms, 60 k-points): 15 s on 4 vCPUs (Intel Xeon).", "Our DFT code, HSE06 single point with band energies (19 atoms, 36 k-points, bands at 1 k-point): 45 s on 16 vCPUs (Intel Xeon).", "Our DFT code, r²SCAN single point with band energies (19 atoms, 120 k-points, bands at 4 k-points): 6 s on 16 vCPUs (Intel Xeon).", "Our DFT code, r²SCAN DFPT Γ-point phonons, permittivity and Born charges with their ground state (19 atoms, 60 k-points, further k-points of its own for the field's response): 32 s on 16 vCPUs (AMD EPYC).", "pydefect, finite-size charge corrections, 35 runs: 2 to 4 s each on 4 vCPUs, summing to 87 s.", "Its runs, timed or not, include those on the perfect crystal, and the semilocal search for the defect's structures."]}}